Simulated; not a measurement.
{"material": "amorphous Sr₀.₈In₀.₂O₀.₆₇N₀.₂₉ on 4H-SiC", "family": "amorphous insulators on GaN and silicon carbide", "design": {"channel": "4H-SiC", "host": "Sr", "guest": "In", "share": 0.2, "nitrogen": 0.3}, "what": "one periodic stack of amorphous Sr₀.₈In₀.₂O₀.₆₇N₀.₂₉ and 4H-SiC(0001), with two interfaces", "formula": "In10Sr41C120H24N18O41Si120", "method": "Quenched from the melt with the learned potential PET-MAD, and partly relaxed in r²SCAN with the channel's inner planes held. The barriers use this stack's line-up, HSE06 edges for the channel, and dielectric-dependent PBE0 edges for the vibrating glass. The channel is two mirrored halves, whose backs are capped with hydrogen and face each other across a gap.", "check_against_measurements": {"summary": "Barriers for holes were compared with 18 photoemission values from three groups, mostly of simple oxides on GaN. A change of insulator within one group's values was 0.63 eV off, against 1.03 eV for predicting no change, but among the metal oxides alone it was hardly better than predicting no change. Barriers for electrons failed the same check (1.6 eV off, no better than no change), and oxynitrides, the interface's own dipole and the other properties are unchecked.", "properties": {"barrier for holes": {"bar": "missed, with an error in a change of 0.63 eV, where 0.5 was allowed and predicting no change gives 1.03", "least_change_taken_as_resolved": "0.65 eV"}}, "failed": {"barrier for electrons": "an error in a change of 1.63 eV, against a bar of 0.50 and 1.60 for predicting no change"}}, "known_limit": "Against 12 measured cases on GaN and SiC, ten of this method's conduction edges were within about 0.8 eV, as often high as low. MgO's was about 3 eV too low, and that of an oxide of Al and Ti 1.5 eV too high. So a change in the barrier for electrons between insulators was no better than predicting none.", "caveats": ["By our own rule, a cell is partly crystallised if its cations' strongest Bragg peak is over half a perfect crystal's. Glassy ones have 0.15 to 0.4 of it, and some lie between.", "The hybrid's gaps of these glasses can miss those of real films by about 2 eV either way. Silica's is 9.9 eV against a measured 8.9 (Afanas'ev and Stesmans, 2000), and MgO's barriers on GaN are 2.3 eV for holes and 0.1 for electrons, against a measured 1.2 and 2.8 (Supardan and colleagues, 2019)."], "quench_ps": 13.8, "partly_crystallised": false, "strongest_bragg_peak_of_the_cations": 0.224, "barriers_ev": {"electrons": null, "holes": null}, "r2scan_gap_at_one_k_point_ev": 0.014, "largest_force_left_ev_angstrom": 0.129, "structure_from_learned_potential": {"lattice_angstrom": [[9.228, 5.328, 0.0], [-9.228, 5.328, 0.0], [0.0, 0.0, 52.301]], "sites_fractional": [["Si", 0.0009, 0.4974, 0.5248], ["Si", 0.1683, 0.8374, 0.524], ["Si", 0.995, 0.9937, 0.5251], ["Si", 0.1644, 0.3214, 0.5276], ["Si", 0.3272, 0.667, 0.5286], ["Si", 0.3399, 0.171, 0.5247], ["Si", 0.5025, 0.5074, 0.5255], ["Si", 0.6685, 0.842, 0.5266], ["Si", 0.4976, 0.9984, 0.5115], ["Si", 0.6637, 0.3373, 0.5245], ["Si", 0.8412, 0.6657, 0.526], ["Si", 0.8332, 0.1714, 0.5234], ["C", 0.1665, 0.6687, 0.5126], ["C", 0.3329, 0.0027, 0.5103], ["C", 0.1668, 0.1604, 0.5128], ["C", 0.3302, 0.5001, 0.5143], ["C", 0.4975, 0.8304, 0.5126], ["C", 0.5003, 0.3389, 0.5118], ["C", 0.6725, 0.6741, 0.5137], ["C", 0.8325, 0.0027, 0.5122], ["C", 0.6645, 0.1692, 0.5105], ["C", 0.8333, 0.4976, 0.5121], ["C", 0.0006, 0.8325, 0.5117], ["C", 0.0028, 0.3323, 0.5122], ["Si", 0.1661, 0.6659, 0.4767], ["Si", 0.3311, 0.0006, 0.4744], ["Si", 0.1667, 0.1663, 0.4768], ["Si", 0.3315, 0.4995, 0.4776], ["Si", 0.4993, 0.8296, 0.4755], ["Si", 0.4998, 0.3353, 0.4762], ["Si", 0.6685, 0.6685, 0.4772], ["Si", 0.8338, 0.0001, 0.4764], ["Si", 0.6683, 0.1694, 0.4746], ["Si", 0.8333, 0.5002, 0.4764], ["Si", 0.9993, 0.8325, 0.4762], ["Si", 0.0017, 0.3333, 0.4765], ["C", 0.1667, 0.5, 0.4639], ["C", 0.3333, 0.8333, 0.4639], ["C", 0.1667, 1.0, 0.4639], ["C", 0.3333, 0.3333, 0.4639], ["C", 0.5, 0.6667, 0.4639], ["C", 0.5, 0.1667, 0.4639], ["C", 0.6667, 0.5, 0.4639], ["C", 0.8333, 0.8333, 0.4639], ["C", 0.6667, 1.0, 0.4639], ["C", 0.8333, 0.3333, 0.4639], ["C", 0.0, 0.6667, 0.4639], ["C", 0.0, 0.1667, 0.4639], ["Si", 0.1667, 0.5, 0.4277], ["Si", 0.3333, 0.8333, 0.4277], ["Si", 0.1667, 1.0, 0.4277], ["Si", 0.3333, 0.3333, 0.4277], ["Si", 0.5, 0.6667, 0.4277], ["Si", 0.5, 0.1667, 0.4277], ["Si", 0.6667, 0.5, 0.4277], ["Si", 0.8333, 0.8333, 0.4277], ["Si", 0.6667, 1.0, 0.4277], ["Si", 0.8333, 0.3333, 0.4277], ["Si", 0.0, 0.6667, 0.4277], ["Si", 0.0, 0.1667, 0.4277], ["C", 0.1667, 0.6667, 0.4156], ["C", 0.3333, 0.0, 0.4156], ["C", 0.1667, 0.1667, 0.4156], ["C", 0.3333, 0.5, 0.4156], ["C", 0.5, 0.8333, 0.4156], ["C", 0.5, 0.3333, 0.4156], ["C", 0.6667, 0.6667, 0.4156], ["C", 0.8333, 0.0, 0.4156], ["C", 0.6667, 0.1667, 0.4156], ["C", 0.8333, 0.5, 0.4156], ["C", 0.0, 0.8333, 0.4156], ["C", 0.0, 0.3333, 0.4156], ["Si", 0.1667, 0.6667, 0.3795], ["Si", 0.3333, 0.0, 0.3795], ["Si", 0.1667, 0.1667, 0.3795], ["Si", 0.3333, 0.5, 0.3795], ["Si", 0.5, 0.8333, 0.3795], ["Si", 0.5, 0.3333, 0.3795], ["Si", 0.6667, 0.6667, 0.3795], ["Si", 0.8333, 0.0, 0.3795], ["Si", 0.6667, 0.1667, 0.3795], ["Si", 0.8333, 0.5, 0.3795], ["Si", 0.0, 0.8333, 0.3795], ["Si", 0.0, 0.3333, 0.3795], ["C", 1.0, 0.5, 0.3676], ["C", 0.1667, 0.8333, 0.3676], ["C", 0.0, 0.0, 0.3676], ["C", 0.1667, 0.3333, 0.3676], ["C", 0.3333, 0.6667, 0.3676], ["C", 0.3333, 0.1667, 0.3676], ["C", 0.5, 0.5, 0.3676], ["C", 0.6667, 0.8333, 0.3676], ["C", 0.5, 1.0, 0.3676], ["C", 0.6667, 0.3333, 0.3676], ["C", 0.8333, 0.6667, 0.3676], ["C", 0.8333, 0.1667, 0.3676], ["Si", 1.0, 0.5, 0.3314], ["Si", 0.1667, 0.8333, 0.3314], ["Si", 0.0, 0.0, 0.3314], ["Si", 0.1667, 0.3333, 0.3314], ["Si", 0.3333, 0.6667, 0.3314], ["Si", 0.3333, 0.1667, 0.3314], ["Si", 0.5, 0.5, 0.3314], ["Si", 0.6667, 0.8333, 0.3314], ["Si", 0.5, 1.0, 0.3314], ["Si", 0.6667, 0.3333, 0.3314], ["Si", 0.8333, 0.6667, 0.3314], ["Si", 0.8333, 0.1667, 0.3314], ["C", 0.1667, 0.6667, 0.3193], ["C", 0.3333, 0.0, 0.3193], ["C", 0.1667, 0.1667, 0.3193], ["C", 0.3333, 0.5, 0.3193], ["C", 0.5, 0.8333, 0.3193], ["C", 0.5, 0.3333, 0.3193], ["C", 0.6667, 0.6667, 0.3193], ["C", 0.8333, 0.0, 0.3193], ["C", 0.6667, 0.1667, 0.3193], ["C", 0.8333, 0.5, 0.3193], ["C", 0.0, 0.8333, 0.3193], ["C", 0.0, 0.3333, 0.3193], ["H", 0.1667, 0.6667, 0.2989], ["H", 0.3333, 0.0, 0.2989], ["H", 0.1667, 0.1667, 0.2989], ["H", 0.3333, 0.5, 0.2989], ["H", 0.5, 0.8333, 0.2989], ["H", 0.5, 0.3333, 0.2989], ["H", 0.6667, 0.6667, 0.2989], ["H", 0.8333, 0.0, 0.2989], ["H", 0.6667, 0.1667, 0.2989], ["H", 0.8333, 0.5, 0.2989], ["H", 0.0, 0.8333, 0.2989], ["H", 0.0, 0.3333, 0.2989], ["Si", 0.9963, 0.4982, 0.9976], ["Si", 0.1698, 0.8332, 0.998], ["Si", 0.0048, 0.9976, 0.9995], ["Si", 0.168, 0.3347, 0.9993], ["Si", 0.3396, 0.6723, 0.9986], ["Si", 0.3354, 0.1681, 0.0087], ["Si", 0.4963, 0.5039, 0.0002], ["Si", 0.6756, 0.8517, 0.0009], ["Si", 0.5054, 0.012, 0.9986], ["Si", 0.664, 0.3388, 0.9974], ["Si", 0.829, 0.669, 0.9976], ["Si", 0.8332, 0.1595, 0.0014], ["C", 0.1675, 0.6658, 0.0104], ["C", 0.3342, 0.0, 0.0123], ["C", 0.167, 0.168, 0.0122], ["C", 0.3305, 0.5021, 0.0121], ["C", 0.5019, 0.8413, 0.0116], ["C", 0.4999, 0.3379, 0.0129], ["C", 0.665, 0.6728, 0.0111], ["C", 0.8436, 0.0025, 0.0141], ["C", 0.6706, 0.1724, 0.0118], ["C", 0.8328, 0.5036, 0.0107], ["C", 0.0019, 0.8316, 0.011], ["C", 0.9998, 0.3327, 0.0109], ["Si", 0.1661, 0.6659, 0.0471], ["Si", 0.3334, 0.9985, 0.0488], ["Si", 0.1655, 0.1669, 0.0489], ["Si", 0.3325, 0.5009, 0.048], ["Si", 0.5005, 0.8347, 0.0477], ["Si", 0.5013, 0.3351, 0.049], ["Si", 0.6667, 0.6684, 0.0476], ["Si", 0.8348, 0.9998, 0.049], ["Si", 0.6679, 0.168, 0.0477], ["Si", 0.8338, 0.5008, 0.047], ["Si", 0.9996, 0.8319, 0.0474], ["Si", 0.9998, 0.3338, 0.0476], ["C", 0.1667, 0.5, 0.0601], ["C", 0.3333, 0.8333, 0.0601], ["C", 0.1667, 1.0, 0.0601], ["C", 0.3333, 0.3333, 0.0601], ["C", 0.5, 0.6667, 0.0601], ["C", 0.5, 0.1667, 0.0601], ["C", 0.6667, 0.5, 0.0601], ["C", 0.8333, 0.8333, 0.0601], ["C", 0.6667, 1.0, 0.0601], ["C", 0.8333, 0.3333, 0.0601], ["C", 0.0, 0.6667, 0.0601], ["C", 0.0, 0.1667, 0.0601], ["Si", 0.1667, 0.5, 0.0963], ["Si", 0.3333, 0.8333, 0.0963], ["Si", 0.1667, 1.0, 0.0963], ["Si", 0.3333, 0.3333, 0.0963], ["Si", 0.5, 0.6667, 0.0963], ["Si", 0.5, 0.1667, 0.0963], ["Si", 0.6667, 0.5, 0.0963], ["Si", 0.8333, 0.8333, 0.0963], ["Si", 0.6667, 1.0, 0.0963], ["Si", 0.8333, 0.3333, 0.0963], ["Si", 0.0, 0.6667, 0.0963], ["Si", 0.0, 0.1667, 0.0963], ["C", 0.1667, 0.6667, 0.1083], ["C", 0.3333, 0.0, 0.1083], ["C", 0.1667, 0.1667, 0.1083], ["C", 0.3333, 0.5, 0.1083], ["C", 0.5, 0.8333, 0.1083], ["C", 0.5, 0.3333, 0.1083], ["C", 0.6667, 0.6667, 0.1083], ["C", 0.8333, 0.0, 0.1083], ["C", 0.6667, 0.1667, 0.1083], ["C", 0.8333, 0.5, 0.1083], ["C", 0.0, 0.8333, 0.1083], ["C", 0.0, 0.3333, 0.1083], ["Si", 0.1667, 0.6667, 0.1444], ["Si", 0.3333, 0.0, 0.1444], ["Si", 0.1667, 0.1667, 0.1444], ["Si", 0.3333, 0.5, 0.1444], ["Si", 0.5, 0.8333, 0.1444], ["Si", 0.5, 0.3333, 0.1444], ["Si", 0.6667, 0.6667, 0.1444], ["Si", 0.8333, 0.0, 0.1444], ["Si", 0.6667, 0.1667, 0.1444], ["Si", 0.8333, 0.5, 0.1444], ["Si", 0.0, 0.8333, 0.1444], ["Si", 0.0, 0.3333, 0.1444], ["C", 1.0, 0.5, 0.1564], ["C", 0.1667, 0.8333, 0.1564], ["C", 0.0, 0.0, 0.1564], ["C", 0.1667, 0.3333, 0.1564], ["C", 0.3333, 0.6667, 0.1564], ["C", 0.3333, 0.1667, 0.1564], ["C", 0.5, 0.5, 0.1564], ["C", 0.6667, 0.8333, 0.1564], ["C", 0.5, 1.0, 0.1564], ["C", 0.6667, 0.3333, 0.1564], ["C", 0.8333, 0.6667, 0.1564], ["C", 0.8333, 0.1667, 0.1564], ["Si", 1.0, 0.5, 0.1926], ["Si", 0.1667, 0.8333, 0.1926], ["Si", 0.0, 0.0, 0.1926], ["Si", 0.1667, 0.3333, 0.1926], ["Si", 0.3333, 0.6667, 0.1926], ["Si", 0.3333, 0.1667, 0.1926], ["Si", 0.5, 0.5, 0.1926], ["Si", 0.6667, 0.8333, 0.1926], ["Si", 0.5, 1.0, 0.1926], ["Si", 0.6667, 0.3333, 0.1926], ["Si", 0.8333, 0.6667, 0.1926], ["Si", 0.8333, 0.1667, 0.1926], ["C", 0.1667, 0.6667, 0.2046], ["C", 0.3333, 0.0, 0.2046], ["C", 0.1667, 0.1667, 0.2046], ["C", 0.3333, 0.5, 0.2046], ["C", 0.5, 0.8333, 0.2046], ["C", 0.5, 0.3333, 0.2046], ["C", 0.6667, 0.6667, 0.2046], ["C", 0.8333, 0.0, 0.2046], ["C", 0.6667, 0.1667, 0.2046], ["C", 0.8333, 0.5, 0.2046], ["C", 0.0, 0.8333, 0.2046], ["C", 0.0, 0.3333, 0.2046], ["H", 0.1667, 0.6667, 0.2251], ["H", 0.3333, 0.0, 0.2251], ["H", 0.1667, 0.1667, 0.2251], ["H", 0.3333, 0.5, 0.2251], ["H", 0.5, 0.8333, 0.2251], ["H", 0.5, 0.3333, 0.2251], ["H", 0.6667, 0.6667, 0.2251], ["H", 0.8333, 0.0, 0.2251], ["H", 0.6667, 0.1667, 0.2251], ["H", 0.8333, 0.5, 0.2251], ["H", 0.0, 0.8333, 0.2251], ["H", 0.0, 0.3333, 0.2251], ["O", 0.0321, 0.2808, 0.7238], ["Sr", 0.9521, 0.0828, 0.7647], ["Sr", 0.4029, 0.2828, 0.9484], ["Sr", 0.7735, 0.2792, 0.9445], ["In", 0.4831, 0.0802, 0.6269], ["In", 0.3484, 0.7016, 0.883], ["O", 0.0229, 0.0009, 0.9683], ["In", 0.1229, 0.4754, 0.6999], ["O", 0.1901, 0.8423, 0.9674], ["O", 0.658, 0.7973, 0.6297], ["O", 0.511, 0.1676, 0.8114], ["Sr", 0.1735, 0.037, 0.5824], ["Sr", 0.2462, 0.0401, 0.7975], ["O", 0.8246, 0.5452, 0.7569], ["O", 0.9724, 0.9069, 0.7932], ["O", 0.8047, 0.1778, 0.5534], ["N", 0.5424, 0.5072, 0.848], ["O", 0.6233, 0.7974, 0.808], ["N", 0.27, 0.5336, 0.667], ["O", 0.1685, 0.3198, 0.968], ["Sr", 0.7715, 0.0512, 0.6428], ["Sr", 0.5455, 0.0498, 0.5637], ["O", 0.7085, 0.6023, 0.6792], ["N", 0.9348, 0.4525, 0.6754], ["Sr", 0.0372, 0.061, 0.7055], ["N", 0.1543, 0.2843, 0.5596], ["N", 0.3778, 0.2113, 0.6302], ["O", 0.216, 0.0902, 0.7505], ["N", 0.1503, 0.6444, 0.7264], ["O", 0.3657, 0.1641, 0.555], ["In", 0.2047, 0.0036, 0.6456], ["O", 0.6599, 0.8641, 0.5574], ["O", 0.4315, 0.406, 0.9104], ["In", 0.1588, 0.6887, 0.8198], ["O", 0.8171, 0.6832, 0.9671], ["Sr", 0.6449, 0.294, 0.7712], ["In", 0.4675, 0.6308, 0.8292], ["O", 0.8553, 0.0753, 0.8438], ["N", 0.0575, 0.4145, 0.6091], ["N", 0.2762, 0.867, 0.6234], ["Sr", 0.4569, 0.7753, 0.6034], ["O", 0.9886, 0.4781, 0.9665], ["O", 0.7997, 0.1866, 0.7799], ["Sr", 0.0714, 0.2883, 0.8234], ["Sr", 0.8225, 0.3746, 0.5875], ["Sr", 0.3805, 0.7472, 0.7501], ["Sr", 0.8517, 0.8582, 0.8314], ["O", 0.8618, 0.6597, 0.5565], ["N", 0.7964, 0.0818, 0.9691], ["Sr", 0.7273, 0.1553, 0.7035], ["O", 0.1898, 0.8696, 0.5541], ["Sr", 0.7085, 0.7, 0.5818], ["N", 0.5475, 0.7826, 0.9016], ["Sr", 0.3955, 0.8691, 0.9377], ["O", 0.0239, 0.0279, 0.6237], ["O", 0.2516, 0.2119, 0.8327], ["Sr", 0.0378, 0.7887, 0.7586], ["Sr", 0.6502, 0.4954, 0.7217], ["O", 0.5111, 0.4214, 0.7851], ["Sr", 0.1826, 0.5111, 0.9393], ["O", 0.5108, 0.6066, 0.74], ["Sr", 0.8004, 0.9823, 0.8881], ["Sr", 0.1002, 0.6892, 0.5834], ["N", 0.8934, 0.8151, 0.8921], ["Sr", 0.4892, 0.3566, 0.5876], ["Sr", 0.6919, 0.6762, 0.7736], ["Sr", 0.3614, 0.0479, 0.719], ["In", 0.0856, 0.5138, 0.6444], ["Sr", 0.9952, 0.4255, 0.7578], ["O", 0.5072, 0.0367, 0.9685], ["O", 0.8678, 0.8543, 0.7344], ["Sr", 0.858, 0.7753, 0.6436], ["O", 0.3916, 0.5093, 0.6075], ["N", 0.712, 0.9364, 0.9688], ["In", 0.2276, 0.4764, 0.5786], ["O", 0.479, 0.4963, 0.9699], ["O", 0.6507, 0.3207, 0.5551], ["Sr", 0.9117, 0.1105, 0.5829], ["O", 0.7392, 0.5382, 0.617], ["O", 0.5859, 0.2563, 0.7254], ["N", 0.655, 0.1059, 0.6043], ["N", 0.2702, 0.5953, 0.8441], ["Sr", 0.3573, 0.8264, 0.6759], ["O", 0.5161, 0.5197, 0.5561], ["O", 0.3594, 0.6799, 0.9675], ["Sr", 0.5062, 0.5605, 0.6481], ["Sr", 0.0791, 0.7826, 0.8747], ["Sr", 0.2994, 0.3396, 0.8733], ["Sr", 0.9774, 0.6794, 0.699], ["Sr", 0.6979, 0.3843, 0.6549], ["O", 0.8249, 0.0062, 0.6839], ["Sr", 0.0052, 0.795, 0.9381], ["O", 0.2545, 0.8075, 0.7862], ["O", 0.0047, 0.4918, 0.5554], ["Sr", 0.6106, 0.6988, 0.9454], ["Sr", 0.6573, 0.0477, 0.8147], ["Sr", 0.6448, 0.596, 0.8892], ["Sr", 0.3158, 0.3618, 0.7552], ["In", 0.4803, 0.3371, 0.8221], ["O", 0.1353, 0.3459, 0.7818], ["O", 0.5084, 0.9144, 0.7158], ["N", 0.1559, 0.9249, 0.6831], ["N", 0.6374, 0.3418, 0.9663], ["In", 0.0021, 0.144, 0.9431], ["N", 0.1881, 0.7051, 0.9067], ["O", 0.9724, 0.9716, 0.5557], ["Sr", 0.1981, 0.3001, 0.632], ["N", 0.3271, 0.685, 0.5611], ["O", 0.5828, 0.0966, 0.6641], ["Sr", 0.6609, 0.7965, 0.7071]]}, "structure_after_r2scan": {"lattice_angstrom": [[9.228, 5.328, 0.0], [-9.228, 5.328, 0.0], [0.0, 0.0, 52.301]], "sites_fractional": [["Si", 0.0007, 0.4956, 0.5248], ["Si", 0.1687, 0.8357, 0.5238], ["Si", 0.994, 0.9918, 0.5251], ["Si", 0.1633, 0.3206, 0.5269], ["Si", 0.3264, 0.6633, 0.528], ["Si", 0.3388, 0.1692, 0.5245], ["Si", 0.5028, 0.5053, 0.5256], ["Si", 0.6675, 0.8395, 0.5265], ["Si", 0.4969, 0.9963, 0.5124], ["Si", 0.6625, 0.3341, 0.5244], ["Si", 0.8417, 0.6637, 0.5258], ["Si", 0.8322, 0.169, 0.5233], ["C", 0.1652, 0.6662, 0.5126], ["C", 0.3326, 0.0011, 0.5104], ["C", 0.1656, 0.158, 0.5128], ["C", 0.3298, 0.4972, 0.5141], ["C", 0.4963, 0.8278, 0.5127], ["C", 0.4995, 0.3372, 0.5119], ["C", 0.672, 0.6718, 0.5139], ["C", 0.832, 0.0009, 0.5124], ["C", 0.6638, 0.1669, 0.5106], ["C", 0.8326, 0.4951, 0.5122], ["C", 0.0005, 0.8308, 0.5118], ["C", 0.0014, 0.3307, 0.512], ["Si", 0.166, 0.6656, 0.4765], ["Si", 0.3314, 0.0006, 0.4745], ["Si", 0.1665, 0.166, 0.4766], ["Si", 0.3316, 0.499, 0.4773], ["Si", 0.4991, 0.8298, 0.4754], ["Si", 0.4998, 0.335, 0.4762], ["Si", 0.6688, 0.6683, 0.4771], ["Si", 0.8338, 0.9998, 0.4764], ["Si", 0.6678, 0.1688, 0.4746], ["Si", 0.8332, 0.4997, 0.4763], ["Si", 0.9995, 0.8323, 0.4762], ["Si", 0.0014, 0.333, 0.4763], ["C", 0.1667, 0.5, 0.4639], ["C", 0.3333, 0.8333, 0.4639], ["C", 0.1667, 1.0, 0.4639], ["C", 0.3333, 0.3333, 0.4639], ["C", 0.5, 0.6667, 0.4639], ["C", 0.5, 0.1667, 0.4639], ["C", 0.6667, 0.5, 0.4639], ["C", 0.8333, 0.8333, 0.4639], ["C", 0.6667, 1.0, 0.4639], ["C", 0.8333, 0.3333, 0.4639], ["C", 0.0, 0.6667, 0.4639], ["C", 0.0, 0.1667, 0.4639], ["Si", 0.1667, 0.5, 0.4277], ["Si", 0.3333, 0.8333, 0.4277], ["Si", 0.1667, 1.0, 0.4277], ["Si", 0.3333, 0.3333, 0.4277], ["Si", 0.5, 0.6667, 0.4277], ["Si", 0.5, 0.1667, 0.4277], ["Si", 0.6667, 0.5, 0.4277], ["Si", 0.8333, 0.8333, 0.4277], ["Si", 0.6667, 1.0, 0.4277], ["Si", 0.8333, 0.3333, 0.4277], ["Si", 0.0, 0.6667, 0.4277], ["Si", 0.0, 0.1667, 0.4277], ["C", 0.1667, 0.6667, 0.4156], ["C", 0.3333, 0.0, 0.4156], ["C", 0.1667, 0.1667, 0.4156], ["C", 0.3333, 0.5, 0.4156], ["C", 0.5, 0.8333, 0.4156], ["C", 0.5, 0.3333, 0.4156], ["C", 0.6667, 0.6667, 0.4156], ["C", 0.8333, 0.0, 0.4156], ["C", 0.6667, 0.1667, 0.4156], ["C", 0.8333, 0.5, 0.4156], ["C", 0.0, 0.8333, 0.4156], ["C", 0.0, 0.3333, 0.4156], ["Si", 0.1667, 0.6667, 0.3795], ["Si", 0.3333, 0.0, 0.3795], ["Si", 0.1667, 0.1667, 0.3795], ["Si", 0.3333, 0.5, 0.3795], ["Si", 0.5, 0.8333, 0.3795], ["Si", 0.5, 0.3333, 0.3795], ["Si", 0.6667, 0.6667, 0.3795], ["Si", 0.8333, 0.0, 0.3795], ["Si", 0.6667, 0.1667, 0.3795], ["Si", 0.8333, 0.5, 0.3795], ["Si", 0.0, 0.8333, 0.3795], ["Si", 0.0, 0.3333, 0.3795], ["C", 1.0, 0.5, 0.3676], ["C", 0.1667, 0.8333, 0.3676], ["C", 0.0, 0.0, 0.3676], ["C", 0.1667, 0.3333, 0.3676], ["C", 0.3333, 0.6667, 0.3676], ["C", 0.3333, 0.1667, 0.3676], ["C", 0.5, 0.5, 0.3676], ["C", 0.6667, 0.8333, 0.3676], ["C", 0.5, 1.0, 0.3676], ["C", 0.6667, 0.3333, 0.3676], ["C", 0.8333, 0.6667, 0.3676], ["C", 0.8333, 0.1667, 0.3676], ["Si", 1.0, 0.5, 0.3314], ["Si", 0.1667, 0.8333, 0.3314], ["Si", 0.0, 0.0, 0.3314], ["Si", 0.1667, 0.3333, 0.3314], ["Si", 0.3333, 0.6667, 0.3314], ["Si", 0.3333, 0.1667, 0.3314], ["Si", 0.5, 0.5, 0.3314], ["Si", 0.6667, 0.8333, 0.3314], ["Si", 0.5, 1.0, 0.3314], ["Si", 0.6667, 0.3333, 0.3314], ["Si", 0.8333, 0.6667, 0.3314], ["Si", 0.8333, 0.1667, 0.3314], ["C", 0.1667, 0.6667, 0.3193], ["C", 0.3333, 0.0, 0.3193], ["C", 0.1667, 0.1667, 0.3193], ["C", 0.3333, 0.5, 0.3193], ["C", 0.5, 0.8333, 0.3193], ["C", 0.5, 0.3333, 0.3193], ["C", 0.6667, 0.6667, 0.3193], ["C", 0.8333, 0.0, 0.3193], ["C", 0.6667, 0.1667, 0.3193], ["C", 0.8333, 0.5, 0.3193], ["C", 0.0, 0.8333, 0.3193], ["C", 0.0, 0.3333, 0.3193], ["H", 0.1667, 0.6667, 0.2989], ["H", 0.3333, 0.0, 0.2989], ["H", 0.1667, 0.1667, 0.2989], ["H", 0.3333, 0.5, 0.2989], ["H", 0.5, 0.8333, 0.2989], ["H", 0.5, 0.3333, 0.2989], ["H", 0.6667, 0.6667, 0.2989], ["H", 0.8333, 0.0, 0.2989], ["H", 0.6667, 0.1667, 0.2989], ["H", 0.8333, 0.5, 0.2989], ["H", 0.0, 0.8333, 0.2989], ["H", 0.0, 0.3333, 0.2989], ["Si", 0.9957, 0.4974, 0.9978], ["Si", 0.1697, 0.8326, 0.9982], ["Si", 0.0044, 0.9958, 0.9994], ["Si", 0.1662, 0.3329, 0.9993], ["Si", 0.3384, 0.6706, 0.9989], ["Si", 0.3337, 0.1671, 0.009], ["Si", 0.4938, 0.5003, 0.9995], ["Si", 0.6734, 0.8505, 0.001], ["Si", 0.5046, 0.0124, 0.9986], ["Si", 0.6664, 0.3395, 0.9982], ["Si", 0.8298, 0.6679, 0.998], ["Si", 0.8312, 0.1572, 0.0017], ["C", 0.167, 0.6649, 0.0104], ["C", 0.3336, 0.9997, 0.0122], ["C", 0.1657, 0.1669, 0.0123], ["C", 0.3301, 0.5006, 0.012], ["C", 0.5008, 0.8411, 0.0114], ["C", 0.4996, 0.3364, 0.0127], ["C", 0.6637, 0.6712, 0.0105], ["C", 0.8423, 0.0008, 0.014], ["C", 0.6698, 0.1713, 0.0119], ["C", 0.8337, 0.5037, 0.0111], ["C", 0.0018, 0.8308, 0.0111], ["C", 0.9984, 0.3312, 0.0108], ["Si", 0.1658, 0.6656, 0.0471], ["Si", 0.3333, 0.9985, 0.0488], ["Si", 0.1654, 0.1666, 0.049], ["Si", 0.3322, 0.5004, 0.0479], ["Si", 0.5003, 0.8347, 0.0477], ["Si", 0.5009, 0.3347, 0.049], ["Si", 0.666, 0.6681, 0.0474], ["Si", 0.8347, 0.9993, 0.049], ["Si", 0.6679, 0.1679, 0.0478], ["Si", 0.8341, 0.5008, 0.0472], ["Si", 0.9997, 0.8318, 0.0474], ["Si", 0.9994, 0.3334, 0.0476], ["C", 0.1667, 0.5, 0.0601], ["C", 0.3333, 0.8333, 0.0601], ["C", 0.1667, 1.0, 0.0601], ["C", 0.3333, 0.3333, 0.0601], ["C", 0.5, 0.6667, 0.0601], ["C", 0.5, 0.1667, 0.0601], ["C", 0.6667, 0.5, 0.0601], ["C", 0.8333, 0.8333, 0.0601], ["C", 0.6667, 1.0, 0.0601], ["C", 0.8333, 0.3333, 0.0601], ["C", 0.0, 0.6667, 0.0601], ["C", 0.0, 0.1667, 0.0601], ["Si", 0.1667, 0.5, 0.0963], ["Si", 0.3333, 0.8333, 0.0963], ["Si", 0.1667, 1.0, 0.0963], ["Si", 0.3333, 0.3333, 0.0963], ["Si", 0.5, 0.6667, 0.0963], ["Si", 0.5, 0.1667, 0.0963], ["Si", 0.6667, 0.5, 0.0963], ["Si", 0.8333, 0.8333, 0.0963], ["Si", 0.6667, 1.0, 0.0963], ["Si", 0.8333, 0.3333, 0.0963], ["Si", 0.0, 0.6667, 0.0963], ["Si", 0.0, 0.1667, 0.0963], ["C", 0.1667, 0.6667, 0.1083], ["C", 0.3333, 0.0, 0.1083], ["C", 0.1667, 0.1667, 0.1083], ["C", 0.3333, 0.5, 0.1083], ["C", 0.5, 0.8333, 0.1083], ["C", 0.5, 0.3333, 0.1083], ["C", 0.6667, 0.6667, 0.1083], ["C", 0.8333, 0.0, 0.1083], ["C", 0.6667, 0.1667, 0.1083], ["C", 0.8333, 0.5, 0.1083], ["C", 0.0, 0.8333, 0.1083], ["C", 0.0, 0.3333, 0.1083], ["Si", 0.1667, 0.6667, 0.1444], ["Si", 0.3333, 0.0, 0.1444], ["Si", 0.1667, 0.1667, 0.1444], ["Si", 0.3333, 0.5, 0.1444], ["Si", 0.5, 0.8333, 0.1444], ["Si", 0.5, 0.3333, 0.1444], ["Si", 0.6667, 0.6667, 0.1444], ["Si", 0.8333, 0.0, 0.1444], ["Si", 0.6667, 0.1667, 0.1444], ["Si", 0.8333, 0.5, 0.1444], ["Si", 0.0, 0.8333, 0.1444], ["Si", 0.0, 0.3333, 0.1444], ["C", 1.0, 0.5, 0.1564], ["C", 0.1667, 0.8333, 0.1564], ["C", 0.0, 0.0, 0.1564], ["C", 0.1667, 0.3333, 0.1564], ["C", 0.3333, 0.6667, 0.1564], ["C", 0.3333, 0.1667, 0.1564], ["C", 0.5, 0.5, 0.1564], ["C", 0.6667, 0.8333, 0.1564], ["C", 0.5, 1.0, 0.1564], ["C", 0.6667, 0.3333, 0.1564], ["C", 0.8333, 0.6667, 0.1564], ["C", 0.8333, 0.1667, 0.1564], ["Si", 1.0, 0.5, 0.1926], ["Si", 0.1667, 0.8333, 0.1926], ["Si", 0.0, 0.0, 0.1926], ["Si", 0.1667, 0.3333, 0.1926], ["Si", 0.3333, 0.6667, 0.1926], ["Si", 0.3333, 0.1667, 0.1926], ["Si", 0.5, 0.5, 0.1926], ["Si", 0.6667, 0.8333, 0.1926], ["Si", 0.5, 1.0, 0.1926], ["Si", 0.6667, 0.3333, 0.1926], ["Si", 0.8333, 0.6667, 0.1926], ["Si", 0.8333, 0.1667, 0.1926], ["C", 0.1667, 0.6667, 0.2046], ["C", 0.3333, 0.0, 0.2046], ["C", 0.1667, 0.1667, 0.2046], ["C", 0.3333, 0.5, 0.2046], ["C", 0.5, 0.8333, 0.2046], ["C", 0.5, 0.3333, 0.2046], ["C", 0.6667, 0.6667, 0.2046], ["C", 0.8333, 0.0, 0.2046], ["C", 0.6667, 0.1667, 0.2046], ["C", 0.8333, 0.5, 0.2046], ["C", 0.0, 0.8333, 0.2046], ["C", 0.0, 0.3333, 0.2046], ["H", 0.1667, 0.6667, 0.2251], ["H", 0.3333, 0.0, 0.2251], ["H", 0.1667, 0.1667, 0.2251], ["H", 0.3333, 0.5, 0.2251], ["H", 0.5, 0.8333, 0.2251], ["H", 0.5, 0.3333, 0.2251], ["H", 0.6667, 0.6667, 0.2251], ["H", 0.8333, 0.0, 0.2251], ["H", 0.6667, 0.1667, 0.2251], ["H", 0.8333, 0.5, 0.2251], ["H", 0.0, 0.8333, 0.2251], ["H", 0.0, 0.3333, 0.2251], ["O", 0.0559, 0.2528, 0.7244], ["Sr", 0.9229, 0.0048, 0.7668], ["Sr", 0.4051, 0.2597, 0.951], ["Sr", 0.7675, 0.2699, 0.9449], ["In", 0.4773, 0.0626, 0.6261], ["In", 0.3355, 0.6706, 0.8835], ["O", 0.0227, 0.9973, 0.9682], ["In", 0.1099, 0.4436, 0.7011], ["O", 0.1929, 0.8426, 0.9675], ["O", 0.6552, 0.7838, 0.6292], ["O", 0.487, 0.1075, 0.8128], ["Sr", 0.17, 0.027, 0.5823], ["Sr", 0.2197, 0.9807, 0.7984], ["O", 0.7798, 0.4739, 0.7581], ["O", 0.946, 0.8405, 0.7961], ["O", 0.805, 0.1753, 0.5534], ["N", 0.5343, 0.4597, 0.8486], ["O", 0.5932, 0.7354, 0.8082], ["N", 0.2554, 0.5098, 0.6672], ["O", 0.1615, 0.315, 0.968], ["Sr", 0.7645, 0.0329, 0.6441], ["Sr", 0.547, 0.0497, 0.5641], ["O", 0.6926, 0.5693, 0.6792], ["N", 0.9151, 0.4112, 0.6761], ["Sr", 0.0094, 0.0149, 0.7061], ["N", 0.1476, 0.2789, 0.5588], ["N", 0.3763, 0.198, 0.6311], ["O", 0.1797, 0.0266, 0.753], ["N", 0.1106, 0.5918, 0.7299], ["O", 0.36, 0.1611, 0.5551], ["In", 0.1993, 0.986, 0.6456], ["O", 0.6567, 0.859, 0.5575], ["O", 0.4491, 0.3317, 0.909], ["In", 0.1317, 0.6196, 0.8223], ["O", 0.8188, 0.6787, 0.9673], ["Sr", 0.6011, 0.2282, 0.7704], ["In", 0.4436, 0.5713, 0.8305], ["O", 0.8247, 0.0136, 0.8431], ["N", 0.0467, 0.3905, 0.609], ["N", 0.2737, 0.854, 0.6224], ["Sr", 0.4635, 0.7676, 0.601], ["O", 0.9871, 0.479, 0.9665], ["O", 0.7502, 0.1079, 0.7737], ["Sr", 0.054, 0.2199, 0.8272], ["Sr", 0.8207, 0.3708, 0.5872], ["Sr", 0.3497, 0.6929, 0.7502], ["Sr", 0.8131, 0.7871, 0.8329], ["O", 0.8645, 0.6565, 0.5564], ["N", 0.7972, 0.0814, 0.9688], ["Sr", 0.6796, 0.0999, 0.7047], ["O", 0.1919, 0.8644, 0.5542], ["Sr", 0.716, 0.7005, 0.5812], ["N", 0.5321, 0.7255, 0.9014], ["Sr", 0.394, 0.8623, 0.9387], ["O", 0.0203, 0.0097, 0.6246], ["O", 0.2348, 0.1469, 0.8382], ["Sr", 0.9999, 0.7099, 0.7611], ["Sr", 0.6199, 0.4431, 0.7208], ["O", 0.4657, 0.3533, 0.7874], ["Sr", 0.1796, 0.5067, 0.9405], ["O", 0.4789, 0.5493, 0.7406], ["Sr", 0.7824, 0.9387, 0.8879], ["Sr", 0.1014, 0.6858, 0.5836], ["N", 0.8873, 0.7829, 0.8917], ["Sr", 0.4875, 0.3514, 0.5873], ["Sr", 0.6494, 0.6017, 0.7749], ["Sr", 0.3155, 0.9832, 0.72], ["In", 0.0648, 0.4789, 0.6452], ["Sr", 0.9598, 0.3478, 0.7583], ["O", 0.5085, 0.0409, 0.9681], ["O", 0.8426, 0.7913, 0.7348], ["Sr", 0.8532, 0.7562, 0.6442], ["O", 0.3829, 0.4967, 0.6074], ["N", 0.7123, 0.9348, 0.9682], ["In", 0.2193, 0.4666, 0.5791], ["O", 0.4739, 0.4865, 0.969], ["O", 0.6476, 0.3157, 0.5551], ["Sr", 0.9088, 0.1073, 0.5833], ["O", 0.7323, 0.525, 0.617], ["O", 0.5344, 0.1993, 0.7253], ["N", 0.6604, 0.1043, 0.6052], ["N", 0.2517, 0.5416, 0.8472], ["Sr", 0.3425, 0.7981, 0.6719], ["O", 0.5158, 0.5181, 0.5563], ["O", 0.3589, 0.6768, 0.9678], ["Sr", 0.5017, 0.5473, 0.6471], ["Sr", 0.1031, 0.8101, 0.8739], ["Sr", 0.2989, 0.3013, 0.8761], ["Sr", 0.9547, 0.6404, 0.6991], ["Sr", 0.6841, 0.3581, 0.6535], ["O", 0.7948, 0.9653, 0.6863], ["Sr", 0.0039, 0.7723, 0.9378], ["O", 0.2294, 0.748, 0.7898], ["O", 0.006, 0.4886, 0.5554], ["Sr", 0.6178, 0.6939, 0.9464], ["Sr", 0.6293, 0.9856, 0.8125], ["Sr", 0.6436, 0.5489, 0.8903], ["Sr", 0.2747, 0.2976, 0.7553], ["In", 0.4599, 0.2775, 0.8246], ["O", 0.0887, 0.261, 0.7845], ["O", 0.4702, 0.8608, 0.7152], ["N", 0.1277, 0.8852, 0.6814], ["N", 0.6459, 0.3463, 0.9669], ["In", 0.9985, 0.1374, 0.9437], ["N", 0.193, 0.7097, 0.9061], ["O", 0.971, 0.9673, 0.5559], ["Sr", 0.1947, 0.2831, 0.6327], ["N", 0.3229, 0.6748, 0.5608], ["O", 0.5614, 0.0579, 0.664], ["Sr", 0.635, 0.748, 0.7081]]}, "definitions": "The barrier for holes is the channel's valence edge less the insulator's, and that for electrons is the insulator's conduction edge less the channel's. By our own rule, the glass's valence edge passes over one filled level for every 20 anions, which in oxides usually puts it 0.2 to 0.7 eV under the highest, and with nitrogen can put it further. Its conduction edge passes over up to as many empty levels that are spread over fewer than ten atoms.", "notes_on_the_results": {"why_null": "Most of this design's stacks have no gap, so charge can cross their interfaces and pin the line-up. The mean barriers are left null, as are those of each stack with no gap."}, "run_times": ["r²SCAN and HSE06 on the channel's crystal (8 atoms): 8 s on 16 vCPUs (Intel Xeon).", "melt, quench and vibrations of the glass with PET-MAD, 6 runs (106 atoms): 1,932 to 2,002 s each on 4 vCPUs (AMD EPYC).", "r²SCAN relaxation of the glass in the DFT code, 4 runs (106 atoms): 454 to 1,324 s each on 16 vCPUs (Intel Xeon).", "levels of the glass in the DFT code, once with HSE06 and twice with dielectric-dependent PBE0, 4 runs (106 atoms): 477 to 804 s each on 16 vCPUs (Intel Xeon).", "r²SCAN relaxation of the glass in the DFT code, with no result, 2 runs: 532 to 666 s each on 16 vCPUs (Intel Xeon).", "melt and quench of the insulator on the channel with PET-MAD, 10 runs (278 atoms): 475 to 4,343 s each on 16 vCPUs (AMD EPYC, Intel Xeon).", "r²SCAN relaxation of the stack in the DFT code, 10 runs (374 atoms): 410 to 1,245 s each on 16 vCPUs (Intel Xeon)."]}